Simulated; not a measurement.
{"series": "Wet etching by H₃PO₄, with 6 further water molecules: Si(OH)₃ bound to another Si through O", "what_changes": "the group that leaves", "about": "These values are gathered from the members' own records, and the series may have further members that aren't given here. A pair of members is compared in the methods that have both. The methods disagree on it if two put it in opposite orders, each by more than any stated margin, and it's otherwise too close to tell if one is within that margin. Signs are counted likewise. A percentage is null where the mean size is within the margin. Agreement between methods doesn't show that they're right.", "quantities": [{"quantity": "the free-energy barrier at 25 °C, in kJ/mol, as the largest rise from the separate reactants, their complex or an intermediate", "methods_and_checks": ["Each cluster is a free molecule, whose name gives the bond that breaks after a dash, or as atoms 1 and 2 of its SMILES, and one step's rate isn't a film's etch rate. The functionals' values are def2-TZVPD single points by PySCF 2.15.1, in SMD water unless another continuum is named, on B3LYP-D4's structures, which a learned potential proposed, and with B3LYP-D4's vibrations. Any CCSD(T) is Psi4 1.11's DLPNO, with MP2's correction to the basis limit and ωB97M-V's solvation. The separate reactants are the cluster alone, and the etchant with its waters, each at 1 mol/L but for water, which is pure. Every method's barrier is along the path whose top is the lowest found by ωB97M-V, though it may start from a minimum beside that path, and every method's highest free energy is on that same path, which needn't be the lowest by the other methods. These calculations missed their check against measurements. ωB97M-V's barriers are 13 kJ/mol (17%) off on average for molecules in water, and order 49 of 53 clearly different pairs rightly, but its differences are about as far off as the measured ones are large. Against films' etch rates it's 27 kJ/mol (30%) off for Si, Ge and their compounds, and 44 (54%) too low for metals' oxides. It orders only 24 of 35 clear pairs of films rightly, and wrongly makes nitride faster than silica in dilute HF, and Ge slower than Si in H₂O₂."], "members": [{"member": "Si(OH)₃–OSiH₃", "note": "Associative. Its record lists a doubt.", "ωB97M-V": 65.3, "PBE0-D3(BJ)": 72.2, "r²SCAN-D4": 67.4, "LC-ωPBE-D3(BJ)": 70.9, "ωB97M-V in C-PCM": 72.8}, {"member": "Si(OH)₃–OSi(OH)₃", "note": "Associative.", "ωB97M-V": 68.6, "PBE0-D3(BJ)": 66.0, "r²SCAN-D4": 62.8, "LC-ωPBE-D3(BJ)": 64.7, "ωB97M-V in C-PCM": 72.7}], "agreement": {"margin": 4.0, "all methods": {"on_each_member's_sign": {"agree": 2, "disagree": 0}, "on_each_pair's_order": {"agree": 0, "disagree": 0, "too_close_to_tell": 1}}, "PBE0-D3(BJ) against ωB97M-V": {"on_each_member's_sign": {"agree": 2, "disagree": 0}, "on_each_pair's_order": {"agree": 0, "disagree": 0, "too_close_to_tell": 1}, "mean_difference": 2.15, "mean_absolute_difference_as_percent_of_the_mean_size": 7.1, "mean_absolute_difference_in_changes_between_members_as_percent_of_their_mean_size": null}, "r²SCAN-D4 against ωB97M-V": {"on_each_member's_sign": {"agree": 2, "disagree": 0}, "on_each_pair's_order": {"agree": 0, "disagree": 0, "too_close_to_tell": 1}, "mean_difference": -1.85, "mean_absolute_difference_as_percent_of_the_mean_size": 5.9, "mean_absolute_difference_in_changes_between_members_as_percent_of_their_mean_size": null}, "LC-ωPBE-D3(BJ) against ωB97M-V": {"on_each_member's_sign": {"agree": 2, "disagree": 0}, "on_each_pair's_order": {"agree": 0, "disagree": 0, "too_close_to_tell": 1}, "mean_difference": 0.85, "mean_absolute_difference_as_percent_of_the_mean_size": 7.1, "mean_absolute_difference_in_changes_between_members_as_percent_of_their_mean_size": null}, "ωB97M-V in C-PCM against ωB97M-V": {"on_each_member's_sign": {"agree": 2, "disagree": 0}, "on_each_pair's_order": {"agree": 0, "disagree": 0, "too_close_to_tell": 1}, "mean_difference": 5.8, "mean_absolute_difference_as_percent_of_the_mean_size": 8.7, "mean_absolute_difference_in_changes_between_members_as_percent_of_their_mean_size": null}}}, {"quantity": "the path's highest free energy above the separate reactants at 25 °C, in kJ/mol", "methods_and_checks": ["Each cluster is a free molecule, whose name gives the bond that breaks after a dash, or as atoms 1 and 2 of its SMILES, and one step's rate isn't a film's etch rate. The functionals' values are def2-TZVPD single points by PySCF 2.15.1, in SMD water unless another continuum is named, on B3LYP-D4's structures, which a learned potential proposed, and with B3LYP-D4's vibrations. Any CCSD(T) is Psi4 1.11's DLPNO, with MP2's correction to the basis limit and ωB97M-V's solvation. The separate reactants are the cluster alone, and the etchant with its waters, each at 1 mol/L but for water, which is pure. Every method's barrier is along the path whose top is the lowest found by ωB97M-V, though it may start from a minimum beside that path, and every method's highest free energy is on that same path, which needn't be the lowest by the other methods. These calculations missed their check against measurements. ωB97M-V's barriers are 13 kJ/mol (17%) off on average for molecules in water, and order 49 of 53 clearly different pairs rightly, but its differences are about as far off as the measured ones are large. Against films' etch rates it's 27 kJ/mol (30%) off for Si, Ge and their compounds, and 44 (54%) too low for metals' oxides. It orders only 24 of 35 clear pairs of films rightly, and wrongly makes nitride faster than silica in dilute HF, and Ge slower than Si in H₂O₂."], "members": [{"member": "Si(OH)₃–OSiH₃", "ωB97M-V": 65.3, "PBE0-D3(BJ)": 72.2, "r²SCAN-D4": 67.4, "LC-ωPBE-D3(BJ)": 70.9, "ωB97M-V in C-PCM": 72.8}, {"member": "Si(OH)₃–OSi(OH)₃", "ωB97M-V": 68.6, "PBE0-D3(BJ)": 59.9, "r²SCAN-D4": 53.2, "LC-ωPBE-D3(BJ)": 64.7, "ωB97M-V in C-PCM": 72.7}], "agreement": {"margin": 4.0, "all methods": {"on_each_member's_sign": {"agree": 2, "disagree": 0}, "on_each_pair's_order": {"agree": 0, "disagree": 0, "too_close_to_tell": 1}}, "PBE0-D3(BJ) against ωB97M-V": {"on_each_member's_sign": {"agree": 2, "disagree": 0}, "on_each_pair's_order": {"agree": 0, "disagree": 0, "too_close_to_tell": 1}, "mean_difference": -0.9, "mean_absolute_difference_as_percent_of_the_mean_size": 11.7, "mean_absolute_difference_in_changes_between_members_as_percent_of_their_mean_size": null}, "r²SCAN-D4 against ωB97M-V": {"on_each_member's_sign": {"agree": 2, "disagree": 0}, "on_each_pair's_order": {"agree": 0, "disagree": 0, "too_close_to_tell": 1}, "mean_difference": -6.65, "mean_absolute_difference_as_percent_of_the_mean_size": 13.1, "mean_absolute_difference_in_changes_between_members_as_percent_of_their_mean_size": null}, "LC-ωPBE-D3(BJ) against ωB97M-V": {"on_each_member's_sign": {"agree": 2, "disagree": 0}, "on_each_pair's_order": {"agree": 0, "disagree": 0, "too_close_to_tell": 1}, "mean_difference": 0.85, "mean_absolute_difference_as_percent_of_the_mean_size": 7.1, "mean_absolute_difference_in_changes_between_members_as_percent_of_their_mean_size": null}, "ωB97M-V in C-PCM against ωB97M-V": {"on_each_member's_sign": {"agree": 2, "disagree": 0}, "on_each_pair's_order": {"agree": 0, "disagree": 0, "too_close_to_tell": 1}, "mean_difference": 5.8, "mean_absolute_difference_as_percent_of_the_mean_size": 8.7, "mean_absolute_difference_in_changes_between_members_as_percent_of_their_mean_size": null}}}, {"quantity": "the free energy of the whole reaction with the neutral reagent, between separate molecules with no explicit water at 25 °C, in kJ/mol", "methods_and_checks": ["Each cluster is a free molecule, whose name gives the bond that breaks after a dash, or as atoms 1 and 2 of its SMILES, and one step's rate isn't a film's etch rate. The functionals' values are def2-TZVPD single points by PySCF 2.15.1, in SMD water unless another continuum is named, on B3LYP-D4's structures, which a learned potential proposed, and with B3LYP-D4's vibrations. Any CCSD(T) is Psi4 1.11's DLPNO, with MP2's correction to the basis limit and ωB97M-V's solvation. The separate reactants are the cluster alone, and the etchant with its waters, each at 1 mol/L but for water, which is pure.", "Against eight measured equilibria, ωB97M-V's net reactions are 28 kJ/mol (109%) too favourable for the four in which HF replaces a borate's OH, and 6 (47%) off on average for the rest."], "members": [{"member": "Si(OH)₃–OSiH₃", "ωB97M-V": 12.1, "PBE0-D3(BJ)": 12.0, "r²SCAN-D4": 12.3, "LC-ωPBE-D3(BJ)": 12.2, "CCSD(T)": 12.9, "ωB97M-V in C-PCM": 11.0}, {"member": "Si(OH)₃–OSi(OH)₃", "ωB97M-V": 7.5, "PBE0-D3(BJ)": 7.2, "r²SCAN-D4": 7.6, "LC-ωPBE-D3(BJ)": 7.4, "CCSD(T)": 7.5, "ωB97M-V in C-PCM": 6.6}], "agreement": {"margin": 4.0, "all methods": {"on_each_member's_sign": {"agree": 2, "disagree": 0}, "on_each_pair's_order": {"agree": 1, "disagree": 0}}, "PBE0-D3(BJ) against ωB97M-V": {"on_each_member's_sign": {"agree": 2, "disagree": 0}, "on_each_pair's_order": {"agree": 1, "disagree": 0}, "mean_difference": -0.2, "mean_absolute_difference_as_percent_of_the_mean_size": 2.0, "mean_absolute_difference_in_changes_between_members_as_percent_of_their_mean_size": 4.3}, "r²SCAN-D4 against ωB97M-V": {"on_each_member's_sign": {"agree": 2, "disagree": 0}, "on_each_pair's_order": {"agree": 1, "disagree": 0}, "mean_difference": 0.15, "mean_absolute_difference_as_percent_of_the_mean_size": 1.5, "mean_absolute_difference_in_changes_between_members_as_percent_of_their_mean_size": 2.2}, "LC-ωPBE-D3(BJ) against ωB97M-V": {"on_each_member's_sign": {"agree": 2, "disagree": 0}, "on_each_pair's_order": {"agree": 1, "disagree": 0}, "mean_difference": 0.0, "mean_absolute_difference_as_percent_of_the_mean_size": 1.0, "mean_absolute_difference_in_changes_between_members_as_percent_of_their_mean_size": 4.3}, "CCSD(T) against ωB97M-V": {"on_each_member's_sign": {"agree": 2, "disagree": 0}, "on_each_pair's_order": {"agree": 1, "disagree": 0}, "mean_difference": 0.4, "mean_absolute_difference_as_percent_of_the_mean_size": 4.1, "mean_absolute_difference_in_changes_between_members_as_percent_of_their_mean_size": 17.4}, "ωB97M-V in C-PCM against ωB97M-V": {"on_each_member's_sign": {"agree": 2, "disagree": 0}, "on_each_pair's_order": {"agree": 1, "disagree": 0}, "mean_difference": -1.0, "mean_absolute_difference_as_percent_of_the_mean_size": 10.2, "mean_absolute_difference_in_changes_between_members_as_percent_of_their_mean_size": 4.3}}}]}